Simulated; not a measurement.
{"formula": "La2Mg4RhAg", "space_group": "Amm2", "property": "electron–phonon coupling and superconductivity", "method": {"name": "Harmonic phonons and their coupling to the electrons by linear response in r²SCAN, without spin–orbit coupling, and then the isotropic Eliashberg equations, with an assumed μ* of 0.13, the conventional value (arXiv:cond-mat/9604124), which we take at the phonons' root mean square energy", "program": "dft", "known_error": "In our tests on 39 superconductors it gave 0.3 to 5.5 times the measured transition temperature, and typically 1.3 times, on 20 its λ was typically 1.5 times the value inferred from experiment, and a few metals that hardly superconduct, or don't, got transitions of up to 12 K."}, "notes": ["The mesh of phonons stands for a supercell 13 Å wide. The electrons' smearing of 0.4 eV, with which the phonons were calculated, can hide a weak charge-density wave. For the sums over the Fermi surface, the phonons and their coupling were interpolated onto a much denser mesh.", "With an eighth of the points on the mesh for the Fermi surface, λ comes out within 1%. The full mesh's density of states is within 3% of the converged one. The phonons' own mesh wasn't refined. At q = (0, 0.5, 0.5), q = (0.5, 0, 0) and q = (0.5, 0, 1) in the reciprocal axes of the cell that is given, where a distortion would double the primitive cell, the phonons are merely interpolated, so an instability there could be missed.", "A transition temperature of zero means that none was found down to 0.1 K."], "structure": {"cell": {"a": 8.195, "b": 4.533, "c": 10.453}, "sites": [["La", "2a", 0, 0, 0], ["La", "2b", 0.5, 0, 0.108], ["Mg", "4c", 0.1879, 0, 0.7046], ["Mg", "4c", 0.2937, 0, 0.3929], ["Rh", "2a", 0, 0, 0.248], ["Ag", "2b", 0.5, 0, 0.8212]], "relaxed_in": "r²SCAN", "starting_structure": "a calculated one from the Open Quantum Materials Database"}, "values": {"electron_phonon_coupling_lambda": 0.36, "lambda_by_the_element_that_moves": {"La": 0.15, "Mg": 0.08, "Rh": 0.06, "Ag": 0.06}, "three_lowest_branches_share_of_lambda_percent": 35, "most_strongly_coupled_share_of_the_zone_that_gives_half_of_lambda_percent": 44, "superconducting_temperature_K": 0.0, "superconducting_temperature_at_other_mu_star_K": {"0.10": 0.21, "0.16": 0}, "superconducting_temperature_anisotropic_K": 0.0, "sommerfeld_coefficient_with_phonon_enhancement_mJ_per_K2_per_mol_of_formula_units": 13, "states_of_both_spins_at_fermi_level_per_eV_per_atom": 0.52, "plasma_energy_eV": 3.0, "root_mean_square_fermi_speed_1e6_m_per_s": 0.4, "coupling_weighted_logarithmic_mean_phonon_energy_meV": 10, "coupling_weighted_root_mean_square_phonon_energy_meV": 15, "lambda_times_mean_square_phonon_energy_meV2": 76, "phonon_energy_below_which_half_of_lambda_lies_meV": 9.2, "highest_phonon_energy_meV": 33}, "ground_state": {"method": "r²SCAN", "program": "dft", "energy_above_hull_meV_per_atom": 0, "magnetic_order": "none"}, "run_times": {"this_property": ["r²SCAN single point, 2 runs (8 atoms): 11 s (75 k-points) and 39 s (480 k-points) on 4 vCPUs (Intel Xeon).", "r²SCAN relaxation (8 atoms, 240 k-points, 4 steps): 10 s on 16 vCPUs (Intel Xeon).", "r²SCAN DFPT electron–phonon coupling with its ground state, Boltzmann resistivity and Eliashberg equations (8 atoms, 324 k-points, 12-point q-mesh, 2,592-point fine k- and q-mesh): 58 min on 60 vCPUs (Intel Xeon).", "Together these used 58 vCPU-hours."]}}